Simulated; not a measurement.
{"material": "amorphous SiO₂/largely crystalline HfO₂ with an oxide layer of 75% Yb and 25% Ba", "family": "dipole layers between amorphous silica and largely crystalline hafnia", "design": {"dopant": "Ba", "codopant": "Yb", "share": 75}, "added_cations_1e14_per_cm2": {"Ba": 1.81, "Yb": 5.44}, "method": "Learned potentials made this structure. NEP89 quenched the two films, and PET-MAD relaxed them, and then, with every mass set to 25 u, melted the middle of the stack at 5000 K, held it at 3200 K for 4.5 ps, cooled it to 1400 K in 9 ps and then to 100 K, and relaxed it. r²SCAN in VASP at 420 eV (PAW, Γ point, dipole correction) then relaxed it for up to 12 steps, towards 0.12 eV/Å. Atoms tagged 0 stayed where the potentials put them, and those tagged 2 moved as one body. A threshold shift is the vacuum step of a blank, which is the same stack with a layer of HfO₂, less this stack's. The learned potential is poor for open 4f shells, so it melted Lu in place of Yb, and only the DFT relaxation tells the two apart. There Yb is trivalent, with its 4f electrons held in the core, so their levels are left out of the gap. Our DFT code has no PAW file of Eu, Gd or Yb with 4f in the core, so VASP calculated these cells. The undoped ones are our DFT code's.", "check_against_measurements": "This method missed its check: for six elements, differences between mean shifts were 0.32 V off, where 0.25 was allowed and predicting no change gives 0.44. That supports a large change's direction, and not its size. The other quantities are unchecked. No measured shift was compared for Ba. No measured shift was compared for Yb.", "limits": "There is no silicon channel, gate metal or fixed charge, and the layer was put at the interface by hand. The potentials have no explicit long-range electrostatics. PET-MAD's energies favour large dipoles more than r²SCAN's do, so it probably exaggerates differences between layers. The slab's free faces can set its gap. The melt's height is fixed by an assumed volume for each oxide, which the added thickness mostly repeats.", "note": "This is one small glass. Its step scatters from glass to glass by 0.6 to 1.2 V, depending on the layer, so only the mean of many is a prediction. A state's shares are of its weight inside VASP's PAW spheres, and another division would give other shares.", "zero_of_the_shifts": "The blank only adds HfO₂ to HfO₂, which should shift nothing, yet its vacuum step lies 0.26 ± 0.05 V from that of the stack with no layer, for an unknown cause. So the zero of these shifts is unsure by about that much, and those from the blank were mostly more negative than the measured ones.", "threshold_shift_of_all_cells_V": {"mean": -0.688, "standard_error": 0.084, "cells": 128, "mean_from_the_stack_with_no_layer": -0.423}, "r2SCAN": {"vacuum_step_hafnia_less_silica_eV": -1.634, "slab_gap_eV": 4.208, "highest_filled_state_shares": {"O": 0.88, "Si": 0.0, "Hf": 0.01, "Yb": 0.09, "Ba": 0.01}, "lowest_empty_state_shares": {"O": 0.14, "Si": 0.0, "Hf": 0.86, "Yb": 0.0, "Ba": 0.0}, "threshold_shift_V": 0.339, "largest_force_left_eV_per_angstrom": 0.099, "dopants": {"Ba": {"effective_coordination_number": 7.7, "oxygen_bond_angstrom": 2.901, "share_of_its_oxygens_on_Si": 0.56, "share_of_its_oxygens_on_Hf": 0.44}, "Yb": {"effective_coordination_number": 5.08, "oxygen_bond_angstrom": 2.183, "share_of_its_oxygens_on_Si": 0.65, "share_of_its_oxygens_on_Hf": 0.35}}, "Si_O_Si_bridges": 38, "oxygens_on_one_Si": 20, "O_O_bonds": 0}, "structure_from_the_learned_potentials": {"cell_angstrom": [10.5, 10.5, 29.0], "elements": "O O Si O O O O Si O O O Si O O O Si O Si Si O O O O O O O Si O Si Si O O O Si O O Si O Si O Si O O O O Si O O Si O Si O O O O Si O O Si O O Si Si O O Si Si O Si Si O O O O Hf O O O O O O O O O Hf Hf O Hf Hf O O Hf O Hf O O O Hf O Hf Hf O O O O O O Hf Hf O O O Hf Hf O O Hf O Hf O O Hf O O O Hf O O O O Hf Hf O Hf O O O Hf O O O O Hf Hf Yb Ba O Ba Yb O O O Yb O O Yb O O O Yb O Yb O", "tags": "1000100110000110010010110010011010101111100110011111001110000100111100112212111222122212111221121121212122212211121212112222122111122211211121211111111111111111111", "positions_angstrom": [[6.41, 9.129, 9.819], [10.329, 9.98, 5.356], [3.38, 1.358, 6.059], [6.757, 5.049, 8.253], [0.324, 9.23, 10.037], [6.169, 8.656, 5.555], [4.841, 9.188, 7.738], [1.15, 9.44, 16.292], [6.008, 2.868, 13.332], [3.032, 5.545, 5.13], [8.821, 7.913, 5.432], [7.364, 7.682, 6.099], [7.902, 3.769, 6.284], [8.542, 7.868, 10.243], [4.59, 7.516, 18.057], [0.332, 0.782, 6.174], [10.494, 8.426, 7.464], [4.078, 2.092, 9.11], [10.331, 9.633, 8.553], [9.469, 2.91, 8.28], [0.485, 2.26, 10.372], [4.723, 3.605, 8.88], [4.697, 6.169, 9.546], [4.867, 0.442, 12.587], [10.488, 4.592, 6.576], [1.016, 7.548, 5.165], [10.254, 3.486, 9.587], [3.54, 8.05, 5.793], [9.413, 3.357, 6.719], [3.666, 7.014, 10.495], [9.365, 1.953, 12.97], [0.295, 0.471, 7.778], [3.054, 2.279, 10.339], [10.304, 8.426, 5.834], [1.319, 0.035, 15.162], [1.853, 0.997, 5.738], [9.742, 8.609, 11.13], [4.263, 6.673, 12.08], [4.655, 0.581, 16.911], [9.433, 4.374, 10.64], [8.435, 0.768, 12.467], [9.912, 2.078, 5.852], [6.963, 6.157, 5.795], [6.22, 4.51, 10.92], [0.888, 4.552, 9.042], [3.625, 4.202, 5.897], [1.872, 6.428, 7.296], [10.212, 8.66, 16.366], [7.757, 8.652, 9.051], [3.956, 8.629, 10.195], [5.643, 4.826, 9.446], [9.027, 9.904, 11.877], [3.558, 1.579, 7.666], [3.666, 2.724, 5.207], [4.141, 0.811, 15.45], [4.932, 9.598, 9.301], [3.66, 8.554, 13.706], [4.324, 0.111, 5.592], [2.386, 6.914, 5.812], [5.187, 4.408, 6.264], [7.48, 7.823, 7.698], [3.367, 7.001, 13.556], [4.714, 9.126, 6.136], [2.556, 3.998, 7.12], [10.205, 7.562, 12.186], [1.802, 2.355, 11.37], [6.127, 1.364, 12.793], [7.291, 1.554, 11.536], [6.7, 4.818, 6.641], [1.29, 4.928, 7.532], [1.79, 1.284, 12.585], [8.707, 9.905, 8.69], [6.416, 5.722, 23.805], [1.166, 8.476, 22.044], [2.936, 3.288, 18.528], [1.157, 5.748, 21.853], [1.725, 3.735, 12.231], [2.388, 8.408, 16.519], [10.249, 3.318, 15.974], [4.67, 8.478, 22.033], [4.668, 0.503, 21.848], [6.416, 0.472, 23.8], [6.38, 4.617, 16.272], [2.913, 5.724, 23.799], [9.918, 9.596, 22.342], [8.164, 1.759, 23.438], [2.971, 4.513, 20.201], [8.164, 7.008, 23.435], [1.226, 0.764, 19.68], [9.852, 4.588, 13.398], [10.015, 1.91, 19.776], [4.666, 1.761, 23.431], [4.664, 3.227, 22.042], [4.747, 0.697, 19.771], [6.414, 1.834, 19.786], [9.915, 8.161, 23.87], [6.422, 7.074, 19.732], [8.223, 0.876, 19.638], [6.413, 8.163, 23.857], [4.71, 6.019, 19.73], [4.665, 7.013, 23.426], [2.796, 9.78, 20.22], [6.413, 2.913, 23.866], [1.401, 2.072, 18.041], [1.161, 3.224, 22.042], [9.913, 5.719, 23.805], [8.172, 8.473, 22.044], [9.871, 8.741, 18.371], [9.911, 4.343, 22.335], [9.912, 2.911, 23.862], [6.405, 4.56, 20.048], [1.286, 4.555, 18.207], [8.086, 5.755, 19.705], [2.912, 4.344, 22.335], [10.036, 9.841, 20.159], [2.919, 8.162, 23.856], [2.791, 8.502, 18.529], [9.919, 0.47, 23.814], [10.043, 3.158, 17.899], [3.002, 7.032, 19.982], [2.913, 2.912, 23.862], [2.918, 9.595, 22.331], [8.171, 0.497, 21.857], [4.667, 5.748, 21.849], [8.512, 7.302, 18.466], [1.164, 1.759, 23.434], [2.92, 0.471, 23.799], [8.478, 4.589, 18.118], [3.763, 10.316, 18.081], [6.192, 9.739, 20.072], [5.19, 6.107, 16.437], [6.416, 4.344, 22.336], [8.162, 3.22, 22.042], [1.162, 7.01, 23.434], [8.291, 2.042, 17.937], [1.094, 9.984, 17.977], [8.163, 5.747, 21.853], [1.291, 5.784, 19.78], [4.884, 0.704, 9.544], [3.023, 1.888, 19.985], [1.161, 0.501, 21.853], [7.128, 5.598, 13.271], [6.422, 9.596, 22.331], [6.619, 8.548, 18.202], [0.423, 2.874, 14.004], [6.326, 8.453, 12.778], [1.957, 6.324, 13.558], [8.808, 5.823, 15.512], [3.063, 0.07, 13.841], [4.396, 6.126, 14.553], [4.656, 2.071, 17.768], [6.634, 7.438, 16.449], [8.164, 3.919, 12.243], [9.945, 4.981, 20.244], [4.404, 4.854, 18.033], [0.736, 5.716, 11.922], [8.204, 9.867, 18.318], [2.162, 6.6, 10.553], [6.005, 10.251, 17.154], [5.334, 4.81, 12.923], [7.274, 0.368, 13.589], [6.58, 3.34, 18.063], [0.886, 7.467, 18.82]]}, "structure_after_r2SCAN": {"cell_angstrom": [10.5, 10.5, 29.0], "elements": "O O Si O O O O Si O O O Si O O O Si O Si Si O O O O O O O Si O Si Si O O O Si O O Si O Si O Si O O O O Si O O Si O Si O O O O Si O O Si O O Si Si O O Si Si O Si Si O O O O Hf O O O O O O O O O Hf Hf O Hf Hf O O Hf O Hf O O O Hf O Hf Hf O O O O O O Hf Hf O O O Hf Hf O O Hf O Hf O O Hf O O O Hf O O O O Hf Hf O Hf O O O Hf O O O O Hf Hf Yb Ba O Ba Yb O O O Yb O O Yb O O O Yb O Yb O", "tags": "1000100110000110010010110010011010101111100110011111001110000100111100112212111222122212111221121121212122212211121212112222122111122211211121211111111111111111111", "positions_angstrom": [[6.427, 9.122, 9.818], [10.329, 9.98, 5.356], [3.38, 1.358, 6.059], [6.757, 5.049, 8.253], [0.353, 9.234, 10.026], [6.169, 8.656, 5.555], [4.841, 9.188, 7.738], [1.359, 9.498, 16.01], [6.09, 2.939, 13.236], [3.032, 5.545, 5.13], [8.821, 7.913, 5.432], [7.364, 7.682, 6.099], [7.902, 3.769, 6.284], [8.57, 7.876, 10.242], [4.852, 7.64, 17.758], [0.332, 0.782, 6.174], [10.494, 8.426, 7.464], [4.119, 2.091, 9.079], [10.331, 9.633, 8.553], [9.469, 2.91, 8.28], [0.473, 2.306, 10.356], [4.723, 3.605, 8.88], [4.686, 6.196, 9.464], [4.928, 0.564, 12.336], [10.488, 4.592, 6.576], [1.016, 7.548, 5.165], [10.24, 3.524, 9.567], [3.54, 8.05, 5.793], [9.413, 3.357, 6.719], [3.678, 7.059, 10.419], [9.408, 2.007, 12.963], [0.295, 0.471, 7.778], [3.06, 2.247, 10.268], [10.304, 8.426, 5.834], [1.506, 0.135, 14.93], [1.853, 0.997, 5.738], [9.766, 8.64, 11.121], [4.28, 6.686, 11.98], [4.868, 0.69, 16.588], [9.418, 4.442, 10.584], [8.494, 0.835, 12.406], [9.912, 2.078, 5.852], [6.963, 6.157, 5.795], [6.217, 4.553, 10.882], [0.899, 4.566, 9.043], [3.625, 4.202, 5.897], [1.872, 6.428, 7.296], [10.426, 8.716, 16.085], [7.769, 8.647, 9.048], [3.96, 8.678, 10.168], [5.629, 4.848, 9.416], [9.064, 9.958, 11.826], [3.558, 1.579, 7.666], [3.666, 2.724, 5.207], [4.351, 0.918, 15.127], [4.963, 9.624, 9.288], [3.759, 8.631, 13.527], [4.324, 0.111, 5.592], [2.386, 6.914, 5.812], [5.187, 4.408, 6.264], [7.48, 7.823, 7.698], [3.41, 7.084, 13.432], [4.714, 9.126, 6.136], [2.556, 3.998, 7.12], [10.212, 7.612, 12.21], [1.83, 2.434, 11.276], [6.191, 1.446, 12.656], [7.398, 1.658, 11.447], [6.7, 4.818, 6.641], [1.29, 4.928, 7.532], [1.811, 1.396, 12.509], [8.711, 9.908, 8.691], [6.695, 5.791, 23.434], [1.445, 8.545, 21.673], [3.216, 3.375, 18.21], [1.437, 5.817, 21.482], [1.817, 3.842, 12.092], [2.591, 8.453, 16.231], [10.5, 3.46, 15.818], [4.949, 8.547, 21.661], [4.948, 0.572, 21.476], [6.696, 0.541, 23.429], [6.595, 4.735, 15.976], [3.193, 5.792, 23.427], [10.198, 9.665, 21.97], [8.444, 1.828, 23.066], [3.242, 4.591, 19.867], [8.444, 7.077, 23.063], [1.517, 0.856, 19.343], [9.94, 4.635, 13.274], [10.299, 1.991, 19.487], [4.945, 1.83, 23.06], [4.944, 3.295, 21.671], [5.028, 0.767, 19.413], [6.679, 1.896, 19.422], [10.195, 8.23, 23.498], [6.688, 7.137, 19.362], [8.509, 0.972, 19.301], [6.693, 8.232, 23.485], [4.973, 6.114, 19.4], [4.945, 7.082, 23.055], [3.06, 9.852, 19.875], [6.693, 2.982, 23.494], [1.66, 2.194, 17.775], [1.441, 3.292, 21.67], [10.192, 5.788, 23.434], [8.451, 8.542, 21.673], [10.116, 8.836, 18.08], [10.19, 4.412, 21.963], [10.192, 2.98, 23.491], [6.682, 4.643, 19.704], [1.616, 4.68, 17.856], [8.342, 5.844, 19.36], [3.192, 4.413, 21.963], [10.294, 9.937, 19.832], [3.198, 8.231, 23.484], [3.038, 8.584, 18.209], [10.198, 0.539, 23.442], [10.31, 3.327, 17.722], [3.26, 7.102, 19.634], [3.193, 2.981, 23.49], [3.198, 9.664, 21.959], [8.451, 0.566, 21.485], [4.946, 5.817, 21.478], [8.774, 7.406, 18.162], [1.443, 1.828, 23.062], [3.2, 0.54, 23.427], [8.698, 4.718, 17.772], [3.956, 10.429, 17.74], [6.439, 9.796, 19.737], [5.43, 6.224, 16.178], [6.695, 4.413, 21.965], [8.442, 3.288, 21.67], [1.442, 7.079, 23.062], [8.593, 2.17, 17.661], [1.327, 10.068, 17.669], [8.442, 5.816, 21.481], [1.57, 5.874, 19.429], [4.969, 0.733, 9.49], [3.322, 1.959, 19.651], [1.441, 0.57, 21.481], [7.203, 5.719, 13.154], [6.702, 9.664, 21.96], [6.881, 8.655, 17.876], [0.539, 2.935, 13.866], [6.458, 8.449, 12.716], [1.988, 6.431, 13.457], [9.085, 6.035, 15.293], [3.187, 0.147, 13.572], [4.446, 6.215, 14.429], [4.9, 2.183, 17.426], [6.865, 7.574, 16.122], [8.203, 3.989, 12.209], [10.226, 4.983, 19.84], [4.654, 4.963, 17.724], [0.767, 5.782, 11.832], [8.459, 9.968, 17.994], [2.161, 6.68, 10.468], [6.221, 10.371, 16.886], [5.399, 4.882, 12.86], [7.289, 0.431, 13.482], [6.861, 3.425, 17.721], [1.126, 7.572, 18.543]]}, "run_times": ["melt and quench of 2 cells with the learned potential PET-MAD, 64 runs (163 atoms): 3,443 to 9,035 s each on 4 vCPUs (AMD EPYC, Intel Xeon).", "r²SCAN relaxation in VASP, 128 runs (163 atoms): 1,469 to 5,126 s each on 16 vCPUs (AMD EPYC, Intel Xeon).", "HSE06 single point in VASP, 4 runs (163 atoms): 1,320 to 2,649 s each on 16 vCPUs (AMD EPYC, Intel Xeon)."]}